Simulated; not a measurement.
{"formula": "Rh2B", "space_group": "Pnma", "property": "relaxed structure and formation energy", "method": {"name": "r²SCAN", "program": "dft", "known_error": "On alloys and other crystals with few anions or none in our tests, it missed measured formation enthalpies by 0.05 eV per atom and volumes by 1.5% on average. Its competing phases and elements may have used one too. Put on one zero, their energies agreed within 0.13 meV per atom in nine of ten, but about one magnetic run in fifty ended in another state."}, "notes": ["A learned potential took the relaxation's first steps, and DFT finished it. No distortion of lower symmetry was looked for, except any that an order of spins or orbitals brings, so the crystal may be unstable against one.", "The hull is built from a list of measured and predicted phases of these elements, in the same method. Most of those were relaxed by a learned potential and then loosely by DFT, which in a few left the potential's cell as it was.", "In our tests the cohesive energies of 22 transition metals missed by 0.4 eV per atom on average, and a compound carries its elements' errors in proportion.", "The states at the Fermi level are averaged over about 0.1 eV.", "A label such as Rh1 counts that element's sites, in the structure's order.", "The formation energy is relative to fcc Rh and α-rhombohedral B."], "structure": {"cell": {"a": 5.284, "b": 3.812, "c": 6.836}, "sites": [["Rh", "4c", 0.0017, 0.25, 0.1476], ["Rh", "4c", 0.1204, 0.25, 0.5989], ["B", "4c", 0.227, 0.25, 0.8979]], "relaxed_in": "r²SCAN", "before_relaxation": {"source": "a calculated one from the Materials Project", "space_group": "Pnma", "cell": {"a": 5.4, "b": 3.846, "c": 6.788}, "sites": [["Rh", "4c", 0.0069, 0.25, 0.1493], ["Rh", "4c", 0.1249, 0.25, 0.5965], ["B", "4c", 0.2327, 0.25, 0.8992]]}}, "values": {"formation_energy_eV_per_atom": -0.233, "energy_above_hull_meV_per_atom": 83, "cohesive_energy_eV_per_atom": 5.92, "band_gap_eV": 0.0, "states_at_fermi_level_per_eV_per_atom": 0.77, "unenhanced_sommerfeld_coefficient_mJ_per_K2_per_mol_of_atoms": 1.81, "density_g_per_cm3": 10.45, "volume_Å3_per_atom": 11.47, "magnetic_order": "none", "dimensions_of_bonding": 3, "is_polar": false, "nearest_neighbours_Å": {"Rh–B": 2.08}, "neighbours": {"Rh1": "3 B (1 at 2.08 and 2 at 2.28 Å) and 9 Rh at 2.63 to 2.99 Å [2 more B at 2.94 Å]", "Rh2": "4 B (1 at 2.08, 1 at 2.12 and 2 at 2.48 Å, the nearest two 105° apart) and 7 Rh (1 at 2.63, 4 at 2.66 and 2 at 2.78 Å) [RhB₄ tetrahedron, uneven bonds, angles 100 to 117°]", "B": "7 Rh at 2.08 to 2.48 Å"}, "lowest_mixture_of_other_formulas": [{"formula": "Rh3B2", "space_group": "P6_3/mmc", "share_of_atoms": 0.833, "formation_energy_eV_per_atom": -0.376, "structure_is_from": "our own calculations"}, {"formula": "Rh", "share_of_atoms": 0.167}], "energy_above_that_mixture_meV_per_atom": 81}, "notes_on_the_results": {"notes": ["The crystal lies 83 meV per atom above another structure of this formula, one from our own calculations in space group P2_1/m. That structure has a formation energy of −0.316 eV per atom and 11.6 Å³ per atom, and is listed with 6 atoms in its primitive cell. On its own mesh of k-points, that structure's gap is zero in r²SCAN.", "No lower state came from starting with parallel or opposed spins."]}, "run_times": {"relaxation_and_ground_state": ["r²SCAN single point, 10 runs (12 atoms): from 8 s (224 k-points, light settings) to 24 s (224 k-points, spin-polarised, light settings) on 4 vCPUs (AMD EPYC), summing to 2.8 min.", "r²SCAN single point (12 atoms, 224 k-points, spin-polarised, light settings): 10 s on 16 vCPUs (AMD EPYC).", "r²SCAN relaxation (12 atoms, 280 k-points, 6 steps): 9 s on 16 vCPUs (AMD EPYC).", "r²SCAN single point with band energies (12 atoms, 320 k-points, bands at 290 k-points): 12 s on 16 vCPUs (AMD EPYC).", "Together these used 20 vCPU-minutes."]}}